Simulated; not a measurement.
{"formula": "CuAgIn2", "space_group": "Amm2", "property": "electric field gradients and quadrupole couplings", "method": {"name": "r²SCAN", "program": "dft", "known_error": "In our tests on 74 crystals, 83 quadrupole couplings of various elements lay typically 10% from the measured ones, and within 25% four times in five, though small ones can be far off."}, "notes": ["The gradients are for atoms at rest. Vzz is the tensor's principal value of largest size. A coupling is the size of eQVzz/h, for the isotope's tabulated quadrupole moment Q (Stone, IAEA, INDC(NDS)-0833, 2021). A site's number counts its element's sites in the structure's order.", "Spin–orbit coupling is left out, which can move the gradients at and beside In. In our tests it moved some heavy elements' by next to nothing, and Bi's in Bi₂Se₃ by over half.", "At Ag, In1 and In2, a coarser mesh of k-points may change the gradient by up to a quarter, or by 0.04 × 10²¹ V/m² where it is small."], "caution": "Some of these results are doubtful; see the notes after them.", "values": {"sites": {"Cu": {"Vzz_1e21_V_per_m2": 2.77, "asymmetry": 0.14, "Vzz_axis": "along b", "isotope": "63Cu", "quadrupole_coupling_size_MHz": 14.8, "highest_NQR_line_MHz": 7.41}, "Ag": {"Vzz_1e21_V_per_m2": 6.8, "asymmetry": 0.02}, "In1": {"Vzz_1e21_V_per_m2": -5.31, "asymmetry": 0.87, "isotope": "115In", "quadrupole_coupling_size_MHz": 99.1, "highest_NQR_line_MHz": 15.5}, "In2": {"Vzz_1e21_V_per_m2": -3.56, "asymmetry": 0.95, "isotope": "115In", "quadrupole_coupling_size_MHz": 66.4, "highest_NQR_line_MHz": 10.2}}}, "structure": {"cell": {"a": 4.335, "b": 3.45, "c": 10.32}, "sites": [["Cu", "2a", 0, 0, 0], ["Ag", "2b", 0.5, 0, 0.1531], ["In", "2a", 0, 0, 0.7368], ["In", "2b", 0.5, 0, 0.4281]], "relaxed_in": "r²SCAN", "starting_structure": "a calculated one from the Alexandria database"}, "ground_state": {"method": "r²SCAN", "program": "dft", "energy_above_hull_meV_per_atom": 101, "magnetic_order": "none"}, "notes_on_the_results": {"notes": ["By Löwdin's projections, Cu's d orbitals hold 9.77 electrons, and dxy + dx²−y² − (dxz + dyz)/2 − dz² is −0.02, with z along the axis of Vzz. These counts move charge from anions to cations, so they compare only between sites with like neighbours, and to about 0.03 electron. A positive imbalance makes Vzz more positive, but uneven p orbitals, which aren't counted, often outweigh it.", "Where the asymmetry is near 1, Vzz's sign and axis say little.", "The remaining notes are on the crystal's structure and ground state.", "The crystal's relaxation began in space group Pm with 4 atoms in the primitive cell, and ended within 0.03 Å of the higher symmetry of space group Amm2."]}, "run_times": {"this_property": ["r²SCAN single point with electric field gradients, 2 runs (4 atoms): 29 s (4,862 k-points) and 79 s (12,672 k-points) on 16 vCPUs (AMD EPYC).", "r²SCAN single point (4 atoms, 2,720 k-points): 22 s on 16 vCPUs (AMD EPYC).", "Together these used 35 vCPU-minutes."]}}